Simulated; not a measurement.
{"formula": "CaMg4Ag", "space_group": "Pmma", "property": "relaxed structure and formation energy", "method": {"name": "r²SCAN", "program": "our DFT code", "known_error": "On alloys and other crystals with few anions or none in our tests, it missed measured formation enthalpies by 0.05 eV per atom and volumes by 1.5% on average. Its competing phases and elements may have used one too. Put on one zero, their energies agreed within 0.13 meV per atom in nine of ten, but about one magnetic run in fifty ended in another state."}, "notes": ["A learned potential took the relaxation's first steps, and DFT finished it. No distortion of lower symmetry was looked for, except any that an order of spins or orbitals brings, so the crystal may be unstable against one.", "The hull is built from a list of measured and predicted phases of these elements, in the same method. Most of those were relaxed by a learned potential and then loosely by DFT, which in a few left the potential's cell as it was.", "In our tests the cohesive energies of 22 transition metals missed by 0.4 eV per atom on average, and a compound carries its elements' errors in proportion.", "The states at the Fermi level are averaged over about 0.1 eV.", "A label such as Mg1 counts that element's sites, in the structure's order.", "The formation energy is relative to fcc Ca, hcp Mg and fcc Ag.", "Our list of phases has no other structure of this formula, so none was compared."], "values": {"formation_energy_eV_per_atom": -0.132, "energy_above_hull_meV_per_atom": 18, "cohesive_energy_eV_per_atom": 2.1, "band_gap_eV": 0.0, "states_at_fermi_level_per_eV_per_atom": 0.44, "unenhanced_sommerfeld_coefficient_mJ_per_K2_per_mol_of_atoms": 1.03, "density_g_per_cm3": 2.77, "volume_Å3_per_atom": 24.49, "magnetic_order": "none", "dimensions_of_bonding": 3, "is_polar": false, "nearest_neighbours_Å": {"Mg–Ag": 2.71, "Ca–Ag": 3.07}, "neighbours": {"Ca": "1 Ag at 3.07 Å and 12 Mg at 3.45 to 3.76 Å", "Mg1": "2 Ag at 2.71 Å (180° apart), 8 Mg (4 at 3.11 and 4 at 3.22 Å) and 2 Ca at 3.76 Å [cuboctahedron]", "Mg2": "2 Ag at 2.91 Å, 8 Mg (4 at 3.11, 2 at 3.18 and 2 at 3.35 Å) and 2 Ca at 3.45 Å [distorted cuboctahedron]", "Mg3": "2 Ag at 2.84 Å (99° apart), 6 Mg at 3.18 to 3.36 Å and 4 Ca (2 at 3.56 and 2 at 3.59 Å)", "Ag": "8 Mg (2 at 2.71, 4 at 2.84 and 2 at 2.91 Å) and 1 Ca at 3.07 Å"}, "lowest_mixture_of_other_formulas": [{"formula": "Mg26Ag7", "space_group": "Fm-3", "share_of_atoms": 0.423, "formation_energy_eV_per_atom": -0.117, "structure_is_from": "the Materials Project"}, {"formula": "CaMg2Ag", "space_group": "Cmcm", "share_of_atoms": 0.308, "formation_energy_eV_per_atom": -0.213, "structure_is_from": "OQMD"}, {"formula": "CaMg2", "space_group": "P6_3/mmc", "share_of_atoms": 0.269, "formation_energy_eV_per_atom": -0.131, "structure_is_from": "the Materials Project"}], "energy_above_that_mixture_meV_per_atom": 18}, "structure": {"cell": {"a": 8.807, "b": 4.337, "c": 7.694}, "sites": [["Ca", "2e", 0.25, 0, 0.3966], ["Mg", "2a", 0, 0, 0], ["Mg", "2f", 0.25, 0.5, 0.0485], ["Mg", "4j", 0.0594, 0.5, 0.6974], ["Ag", "2e", 0.25, 0, 0.7954]], "relaxed_in": "r²SCAN", "before_relaxation": {"source": "a calculated one from the Alexandria database", "space_group": "Pmma", "cell": {"a": 8.859, "b": 4.355, "c": 7.708}, "sites": [["Ca", "2e", 0.25, 0, 0.3953], ["Mg", "2a", 0, 0, 0], ["Mg", "2f", 0.25, 0.5, 0.0514], ["Mg", "4j", 0.0555, 0.5, 0.6986], ["Ag", "2e", 0.25, 0, 0.795]]}}, "repeats": [{"of": "relaxation and ground state", "report": ["VASP relaxed CaMg₄Ag again in r²SCAN, from our DFT code's structure but with its own starting spins, with VASP's own PAW files and energies of the elements. Our DFT code's values are in brackets.", "It has space group Pmma, with a = 8.750 Å (8.807 Å), b = 4.323 Å (4.337 Å), c = 7.735 Å (7.694 Å), and no atom shifted by more than 0.009 Å within the cell.", "Formation energy: −0.134 eV per atom (−0.132).", "Volume: 24.38 Å³ per atom (24.49).", "Gap: 0.00 eV (0.00)."], "run_times": {"this_calculation": ["The learned potential PET-OMat, finite-difference Hessian to precondition DFT's relaxation, 2 runs (12 atoms): 9 to 11 s each on 4 vCPUs (Intel Xeon)."]}}], "notes_on_the_results": {"notes": ["The relaxed crystal is itself among the listed phases, one from Alexandria.", "No moments survive from a start with parallel spins."]}, "run_times": {"relaxation_and_ground_state": ["The learned potential PET-MAD, first guess at the structure, which DFT may not use (12 atoms): 12 s on 4 vCPUs (AMD EPYC).", "Our DFT code, r²SCAN single point, 3 runs (12 atoms): from 13 s (108 k-points, light settings) to 30 s (108 k-points, spin-polarised, light settings) on 4 vCPUs (AMD EPYC), summing to 66 s.", "Our DFT code, r²SCAN single point (12 atoms, 320 k-points): 11 s on 16 vCPUs (AMD EPYC).", "Our DFT code, r²SCAN relaxation, 2 runs (12 atoms): 12 s (144 k-points, 6 steps) and 22 s (320 k-points, 5 steps) on 16 vCPUs (AMD EPYC).", "Our DFT code, r²SCAN single point with band energies (12 atoms, 168 k-points, bands at 158 k-points): 15 s on 16 vCPUs (AMD EPYC).", "Together these used 21 vCPU-minutes."]}}